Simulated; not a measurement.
{"formula": "YCo4Si", "space_group": "P-6m2", "property": "plasma frequency and Fermi velocity", "method": {"name": "r²SCAN", "program": "The DFT code and BoltzTraP2 26.3.1", "known_error": "In our tests on 28 metals, its plasma frequencies missed the measured ones by 13% in the median and were mostly too high, most of all in the magnets Fe and FeSn, at 1.7 and 2.6 times the measured."}, "notes": ["BoltzTraP2 interpolated the bands from 481 irreducible k-points. The sums over the Fermi surface are at 300 K, without spin–orbit coupling. The plasma frequency is Drude's, unscreened. All electrons are taken to have one mean free path λ, which isn't calculated. Correlations that make electrons heavier are left out.", "These are the figures of the magnetic order that is given, and can change much with that order.", "The remaining notes are on the crystal's structure and ground state.", "r²SCAN puts the magnetic metals Cr, Fe and Co too low in energy beside many of their compounds, so one that has been made can seem unstable, most of all where that element is among its competing phases.", "r²SCAN can give a metal moments that are too large, or that the real one lacks, and can choose the wrong order."], "values": {"plasma_frequency_eV": 4.25, "rms_fermi_velocity_1e5_m_per_s": 4.14, "resistivity_times_mean_free_path_1e-16_ohm_m2": 13.3, "lowest_plasma_frequency_eV": 3.75, "highest_plasma_frequency_eV": 5.1, "resistivity_times_mean_free_path_along_best_axis_1e-16_ohm_m2": 13.1, "resistivity_times_mean_free_path_along_worst_axis_1e-16_ohm_m2": 13.3, "spin_polarisation_of_current_percent": 54}, "structure": {"cell": {"a": 5.037, "c": 3.767}, "sites": [["Y", "1a", 0, 0, 0], ["Co", "1c", "1/3", "2/3", 0], ["Co", "3k", 0.5002, 0.4998, 0.5], ["Si", "1e", "2/3", "1/3", 0]], "relaxed_in": "r²SCAN", "starting_structure": "a calculated one from the Materials Project"}, "ground_state": {"method": "r²SCAN", "program": "dft", "energy_above_hull_meV_per_atom": 84, "magnetic_order": "ferromagnetic"}, "notes_on_the_results": {"notes": ["The plasma frequency is 3.75 eV in the ab plane and 5.10 along c, with a root mean square of 4.25.", "The resistivity times λ is 13.3 × 10⁻¹⁶ Ω m² in the ab plane and 13.1 along c, with a harmonic mean of 13.3.", "The mean plasma frequency is 3.72 eV for the majority spin and 2.05 eV for the minority spin, which add in squares. In these sums the two spins have 0.19 and 0.37 states per eV and atom, with root-mean-square velocities of 6.27 and 2.45 × 10⁵ m/s. With one relaxation time, the current's spin polarisation is 54%, in favour of the majority spin."]}, "run_times": {"this_property": ["r²SCAN single point with band energies (6 atoms, 1,300 k-points, bands at 84 k-points, spin-polarised): 66 s on 4 vCPUs (Intel Xeon).", "r²SCAN single point with band energies, 4 runs (6 atoms, 1,300 k-points, spin-polarised): from 16 s (bands at 320 k-points) to 33 s (bands at 481 k-points) on 16 vCPUs, summing to 1.7 min.", "BoltzTraP2, band interpolation and Boltzmann transport, 3 runs (6 atoms, 15 bands): from 9 s (84 irreducible k-points) to 11 s (481 irreducible k-points) on 4 vCPUs (AMD EPYC), summing to 29 s.", "Together these used 33 vCPU-minutes."]}}